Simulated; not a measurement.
{"formula": "RbH", "space_group": "Fm-3m", "property": "relaxed structure and ground state", "method": {"name": "r²SCAN+D3", "program": "dft", "in_general": "The crystal is relaxed with density functional theory in a plane-wave PAW code, using r²SCAN+D3, with spin. That is r²SCAN, a meta-GGA functional, with the D3(BJ) correction for dispersion forces. DFT starts from a learned potential's guess (PET-MAD or PET-OMat) where that lies near the starting structure, and from the starting structure too where the guess goes far. A few collinear magnetic orders are tried wherever a moment survives, and the relaxation keeps the starting symmetry unless such an order lowers it. All this is at 0 K, for perfectly ordered crystals, without zero-point energy, spin–orbit coupling or a Hubbard U. D3 adds an attraction between pairs of atoms, whose strength goes by their elements and their numbers of neighbours. It is used with Becke–Johnson damping and without its three-body term. D4 has one, but its pair terms differ too, since they depend on charges and have other fitted numbers. In the binding between layers, chains or molecules, that difference outweighed the triples in about half of 38 crystals that we compared. For some elements the pairs' strength can change abruptly with the number of neighbours, which put steps of up to 75 meV per atom in the energies of their measured crystals as we scaled the cells. Such steps turned up with Cr, Mn, Fe, Co, Ni, Ge, Mo, Tc, Ru, Pd, In, Sn, W, Re, Tl and Pb, though seldom with some of them."}, "structure": {"cell": {"a": 5.949}, "sites": [["Rb", "4a", 0, 0, 0], ["H", "4b", 0.5, 0.5, 0.5]], "relaxed_in": "r²SCAN+D3", "starting_structure": "a measured one, of the deuterated compound, from the Crystallography Open Database", "before_relaxation": {"space_group": "Fm-3m", "cell": {"a": 6.026}, "sites": [["Rb", "4a", 0, 0, 0], ["H", "4b", 0.5, 0.5, 0.5]]}}, "values": {"volume_Å3_per_atom": 26.31, "density_g_per_cm3": 2.73, "formation_energy_eV_per_atom": -0.289, "band_gap_eV": 3.31, "least_direct_gap_eV": 3.31, "magnetic_order": "none"}, "measured": ["Measured at 298 K: a = 6.026 Å (Fahlquist et al., Journal of the American Chemical Society, 2011; COD 4106785). That crystal had deuterium in place of hydrogen. The relaxed volume is 3.8% smaller."], "notes_on_the_results": {"notes": ["Relaxed RbH: space group Fm-3m, 2 atoms in the primitive cell, 26.31 Å³ per atom, 2.73 g/cm³", "Neighbours: Rb has 6 H at 2.97 Å [RbH₆ octahedron]. H has 6 Rb at 2.97 Å.", "Formation energy: −0.289 eV per atom, from bcc Rb (space group Im-3m) and H₂ molecules.", "Magnetism: no moments survive from a start with parallel spins.", "Band gap (r²SCAN+D3): 3.31 eV, direct, at L."]}, "run_times": {"this_calculation": ["r²SCAN+D3 single point (2 atoms, 6×6×6 k-mesh, spin-polarised): 4 s on 4 vCPUs (Intel Xeon).", "r²SCAN+D3 relaxation, 2 runs (2 atoms): 3 s (9×9×9 k-mesh, 2 steps) and 4 s (6×6×6 k-mesh, 5 steps) on 4 vCPUs (Intel Xeon).", "r²SCAN+D3 single point with band energies, 2 runs (2 atoms, 6×6×6 k-mesh): 3 s (bands at 47 k-points) and 3 s (bands at 3 k-points) on 4 vCPUs (Intel Xeon).", "s-dftd3, D3 dispersion energies at several volumes (2 atoms): 1 s on 4 vCPUs (AMD EPYC).", "Together these used 72 vCPU-seconds."]}}